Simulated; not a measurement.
{"formula": "Au3InGa7", "space_group": "R-3c", "property": "relaxed structure and formation energy", "method": {"name": "r²SCAN", "program": "our DFT code", "known_error": "On alloys and other crystals with few anions or none in our tests, it missed measured formation enthalpies by 0.05 eV per atom and volumes by 1.5% on average. Its competing phases and elements may have used any of our builds. Put on one zero, their energies agreed within 0.13 meV per atom in nine of ten, but about one magnetic run in fifty ended in another state."}, "notes": ["A learned potential took the relaxation's first steps, and DFT finished it. No distortion of lower symmetry was looked for, except any that an order of spins or orbitals brings, so the crystal may be unstable against one.", "The values with spin–orbit coupling rest on a further run, with no atom moved. All the others leave it out. In our tests on six compounds, our DFT code and VASP differed by 0.01 eV per atom on average in the coupling's effect on the formation energy.", "The hull is built from a list of measured and predicted phases of these elements, in the same method. Most of those were relaxed by a learned potential and then loosely by DFT, which in a few left the potential's cell as it was.", "In our tests the cohesive energies of 22 transition metals missed by 0.4 eV per atom on average, and a compound carries its elements' errors in proportion.", "The states at the Fermi level are averaged over about 0.1 eV.", "A label such as Ga1 counts that element's sites, in the structure's order.", "The formation energy is relative to fcc Au, tetragonal In and α-Ga.", "Our list of phases has no other structure of this formula, so none was compared."], "structure": {"cell": {"a": 8.26, "c": 21.029}, "sites": [["Au", "18e", 0.3151, 0, 0.25], ["In", "6b", 0, 0, 0], ["Ga", "6a", 0, 0, 0.25], ["Ga", "36f", 0.01, 0.2031, 0.1333]], "relaxed_in": "r²SCAN", "before_relaxation": {"source": "a calculated one from the Alexandria database", "space_group": "R-3c", "cell": {"a": 8.36, "c": 21.421}, "sites": [["Au", "18e", 0.3149, 0, 0.25], ["In", "6b", 0, 0, 0], ["Ga", "6a", 0, 0, 0.25], ["Ga", "36f", 0.0102, 0.2053, 0.1334]]}}, "values": {"formation_energy_eV_per_atom": -0.113, "energy_above_hull_meV_per_atom": 83, "cohesive_energy_eV_per_atom": 3.07, "band_gap_eV": 0.0, "states_at_fermi_level_per_eV_per_atom": 0.37, "unenhanced_sommerfeld_coefficient_mJ_per_K2_per_mol_of_atoms": 0.88, "density_g_per_cm3": 9.57, "volume_Å3_per_atom": 18.83, "magnetic_order": "none", "formation_energy_with_spin_orbit_eV_per_atom": -0.129, "band_gap_with_spin_orbit_eV": 0.0, "states_at_fermi_level_with_spin_orbit_per_eV_per_atom": 0.35, "dimensions_of_bonding": 3, "is_polar": false, "nearest_neighbours_Å": {"Au–Ga": 2.6, "In–Ga": 3.25}, "neighbours": {"Au": "7 Ga at 2.60 to 2.68 Å and 2 In at 3.33 Å", "In": "12 Ga (6 at 3.25 and 6 at 3.47 Å) and 6 Au at 3.33 Å", "Ga1": "3 Au at 2.60 Å and 6 Ga at 2.95 Å", "Ga2": "3 Au (1 at 2.64, 1 at 2.67 and 1 at 2.68 Å), 5 Ga at 2.81 to 3.02 Å and 2 In at 3.25 and 3.47 Å"}, "lowest_mixture_of_other_formulas": [{"formula": "AuGa2", "space_group": "Fm-3m", "share_of_atoms": 0.682, "formation_energy_eV_per_atom": -0.225, "structure_is_from": "the Materials Project"}, {"formula": "Ga", "share_of_atoms": 0.182}, {"formula": "AuIn2", "space_group": "Fm-3m", "share_of_atoms": 0.136, "formation_energy_eV_per_atom": -0.312, "structure_is_from": "the Materials Project"}], "energy_above_that_mixture_meV_per_atom": 83}, "notes_on_the_results": {"notes": ["No moments survive from a start with parallel spins."]}, "run_times": {"relaxation_and_ground_state": ["The learned potential PET-MAD, first guess at the structure, which DFT may not use (22 atoms): 15 s on 4 vCPUs (AMD EPYC).", "Our DFT code, r²SCAN single point, 2 runs (22 atoms): 26 s (3×3×3 k-mesh, spin-polarised) and 35 s (108 k-points, light settings) on 4 vCPUs (Intel Xeon).", "Our DFT code, r²SCAN single point (22 atoms, 108 k-points, spin-polarised, light settings): 20 s on 16 vCPUs (Intel Xeon).", "Our DFT code, r²SCAN relaxation, 2 runs (22 atoms): 9 s (98 k-points, 6 steps) and 39 s (6×6×6 k-mesh, 4 steps) on 16 vCPUs.", "Our DFT code, r²SCAN single point with band energies (22 atoms, 5×5×5 k-mesh, bands at 65 k-points): 11 s on 16 vCPUs (AMD EPYC).", "Our DFT code, r²SCAN single point with density of states (22 atoms, 4×4×4 k-mesh, 8×8×8 k-mesh for the density of states): 9 s on 16 vCPUs (AMD EPYC).", "Our DFT code, r²SCAN+SOC single point with density of states (22 atoms, 4×4×4 k-mesh, 8×8×8 k-mesh for the density of states): 2.0 min on 16 vCPUs (Intel Xeon).", "Together these used 61 vCPU-minutes."]}}